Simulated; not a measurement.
{"formula": "Ta4NiSi", "space_group": "I422", "property": "Bader charges", "method": {"name": "r²SCAN, with Bader's analysis of the density", "program": "our DFT code", "known_error": "In our tests on over 100 crystals, our DFT code's and VASP's mean charges of an element differed by 0.01 e in the median, and by about 0.3 e at most, in perchlorates, where our DFT code's match a calculation with all the electrons."}, "notes": ["A Bader charge is not an oxidation state: in a salt it's usually smaller, and in an alloy it also counts how the atoms share the space.", "Our own script averages the atoms' charges, and gives any maximum of the density on a bond between two like atoms of a non-metal or metalloid to those atoms.", "Electrons between the atoms, as in an electride, count as an atom's unless the density has a maximum there.", "The values leave out spin–orbit coupling."], "values": {"mean_charges_e": {"Ta": 0.69, "Ni": -1.39, "Si": -1.35}, "mean_basin_volumes_Å3": {"Ta": 16.0, "Ni": 14.5, "Si": 16.2}}, "structure": {"cell": {"a": 6.185, "c": 4.947}, "sites": [["Ta", "8j", 0.1589, 0.6589, 0.25], ["Ni", "2a", 0, 0, 0], ["Si", "2b", 0, 0, 0.5]], "relaxed_in": "r²SCAN", "starting_structure": "a calculated one from the Open Quantum Materials Database"}, "ground_state": {"method": "r²SCAN", "program": "our DFT code", "energy_above_hull_meV_per_atom": 0, "magnetic_order": "none"}, "run_times": {"this_property": ["Our DFT code, r²SCAN single point with Bader charges (6 atoms, 10×10×10 k-mesh): 30 s on 4 vCPUs (AMD EPYC)."]}}